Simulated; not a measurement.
{"material": "amorphous Ti₁O₁.₇₁N₀.₁₉ on 4H-SiC", "family": "amorphous insulators on GaN and silicon carbide", "design": {"channel": "4H-SiC", "host": "Ti", "guest": null, "share": 0.3, "nitrogen": 0.1}, "what": "one periodic stack of amorphous Ti₁O₁.₇₁N₀.₁₉ and 4H-SiC(0001), with two interfaces", "formula": "Ti34C120H24N8O68Si120", "method": "Quenched from the melt with the learned potential PET-MAD, and partly relaxed in r²SCAN with the channel's inner planes held. The barriers use this stack's line-up, HSE06 edges for the channel, and dielectric-dependent PBE0 edges for the vibrating glass. The channel is two mirrored halves, whose backs are capped with hydrogen and face each other across a gap.", "check_against_measurements": {"summary": "Barriers for holes were compared with 18 photoemission values from three groups, mostly of simple oxides on GaN. A change of insulator within one group's values was 0.63 eV off, against 1.03 eV for predicting no change, but among the metal oxides alone it was hardly better than predicting no change. Barriers for electrons failed the same check (1.6 eV off, no better than no change), and oxynitrides, the interface's own dipole and the other properties are unchecked.", "properties": {"barrier for holes": {"bar": "missed, with an error in a change of 0.63 eV, where 0.5 was allowed and predicting no change gives 1.03", "least_change_taken_as_resolved": "0.65 eV"}}, "failed": {"barrier for electrons": "an error in a change of 1.63 eV, against a bar of 0.50 and 1.60 for predicting no change"}}, "known_limit": "Against 12 measured cases on GaN and SiC, ten of this method's conduction edges were within about 0.8 eV, as often high as low. MgO's was about 3 eV too low, and that of an oxide of Al and Ti 1.5 eV too high. So a change in the barrier for electrons between insulators was no better than predicting none.", "caveats": ["By our own rule, a cell is partly crystallised if its cations' strongest Bragg peak is over half a perfect crystal's. Glassy ones have 0.15 to 0.4 of it, and some lie between.", "The hybrid's gaps of these glasses can miss those of real films by about 2 eV either way. Silica's is 9.9 eV against a measured 8.9 (Afanas'ev and Stesmans, 2000), and MgO's barriers on GaN are 2.3 eV for holes and 0.1 for electrons, against a measured 1.2 and 2.8 (Supardan and colleagues, 2019)."], "quench_ps": 14.1, "partly_crystallised": false, "strongest_bragg_peak_of_the_cations": 0.331, "barriers_ev": {"electrons": -0.684, "holes": 1.46}, "r2scan_gap_at_one_k_point_ev": 1.753, "largest_force_left_ev_angstrom": 0.098, "structure_from_learned_potential": {"lattice_angstrom": [[9.228, 5.328, 0.0], [-9.228, 5.328, 0.0], [0.0, 0.0, 43.082]], "sites_fractional": [["Si", 0.0006, 0.508, 0.6373], ["Si", 0.1659, 0.8376, 0.6352], ["Si", 0.9983, 0.006, 0.6355], ["Si", 0.166, 0.3383, 0.6382], ["Si", 0.3293, 0.6677, 0.6353], ["Si", 0.334, 0.1717, 0.636], ["Si", 0.4988, 0.5015, 0.6362], ["Si", 0.6608, 0.8344, 0.6355], ["Si", 0.4971, 0.9984, 0.6358], ["Si", 0.6689, 0.3382, 0.6365], ["Si", 0.8321, 0.6717, 0.6356], ["Si", 0.8332, 0.1727, 0.6377], ["C", 0.165, 0.6707, 0.621], ["C", 0.333, 0.0043, 0.6217], ["C", 0.167, 0.1718, 0.6218], ["C", 0.3323, 0.5011, 0.622], ["C", 0.4963, 0.8336, 0.6202], ["C", 0.5009, 0.3362, 0.6218], ["C", 0.6645, 0.6686, 0.6217], ["C", 0.83, 0.0033, 0.6221], ["C", 0.6652, 0.1683, 0.6225], ["C", 0.8338, 0.505, 0.6214], ["C", 0.9989, 0.8384, 0.6214], ["C", 0.0003, 0.339, 0.6225], ["Si", 0.1661, 0.667, 0.5776], ["Si", 0.3333, 0.0007, 0.5777], ["Si", 0.1667, 0.1679, 0.5779], ["Si", 0.3328, 0.4997, 0.578], ["Si", 0.4994, 0.8333, 0.5772], ["Si", 0.5002, 0.3338, 0.5778], ["Si", 0.666, 0.6667, 0.5777], ["Si", 0.8326, 0.0009, 0.578], ["Si", 0.6667, 0.1669, 0.5782], ["Si", 0.8337, 0.5007, 0.5778], ["Si", 0.9997, 0.8341, 0.5776], ["Si", 0.0001, 0.3344, 0.5784], ["C", 0.1667, 0.5, 0.5632], ["C", 0.3333, 0.8333, 0.5632], ["C", 0.1667, 1.0, 0.5632], ["C", 0.3333, 0.3333, 0.5632], ["C", 0.5, 0.6667, 0.5632], ["C", 0.5, 0.1667, 0.5632], ["C", 0.6667, 0.5, 0.5632], ["C", 0.8333, 0.8333, 0.5632], ["C", 0.6667, 1.0, 0.5632], ["C", 0.8333, 0.3333, 0.5632], ["C", 0.0, 0.6667, 0.5632], ["C", 0.0, 0.1667, 0.5632], ["Si", 0.1667, 0.5, 0.5192], ["Si", 0.3333, 0.8333, 0.5192], ["Si", 0.1667, 1.0, 0.5192], ["Si", 0.3333, 0.3333, 0.5192], ["Si", 0.5, 0.6667, 0.5192], ["Si", 0.5, 0.1667, 0.5192], ["Si", 0.6667, 0.5, 0.5192], ["Si", 0.8333, 0.8333, 0.5192], ["Si", 0.6667, 1.0, 0.5192], ["Si", 0.8333, 0.3333, 0.5192], ["Si", 0.0, 0.6667, 0.5192], ["Si", 0.0, 0.1667, 0.5192], ["C", 0.1667, 0.6667, 0.5046], ["C", 0.3333, 0.0, 0.5046], ["C", 0.1667, 0.1667, 0.5046], ["C", 0.3333, 0.5, 0.5046], ["C", 0.5, 0.8333, 0.5046], ["C", 0.5, 0.3333, 0.5046], ["C", 0.6667, 0.6667, 0.5046], ["C", 0.8333, 0.0, 0.5046], ["C", 0.6667, 0.1667, 0.5046], ["C", 0.8333, 0.5, 0.5046], ["C", 0.0, 0.8333, 0.5046], ["C", 0.0, 0.3333, 0.5046], ["Si", 0.1667, 0.6667, 0.4608], ["Si", 0.3333, 0.0, 0.4608], ["Si", 0.1667, 0.1667, 0.4608], ["Si", 0.3333, 0.5, 0.4608], ["Si", 0.5, 0.8333, 0.4608], ["Si", 0.5, 0.3333, 0.4608], ["Si", 0.6667, 0.6667, 0.4608], ["Si", 0.8333, 0.0, 0.4608], ["Si", 0.6667, 0.1667, 0.4608], ["Si", 0.8333, 0.5, 0.4608], ["Si", 0.0, 0.8333, 0.4608], ["Si", 0.0, 0.3333, 0.4608], ["C", 1.0, 0.5, 0.4463], ["C", 0.1667, 0.8333, 0.4463], ["C", 0.0, 0.0, 0.4463], ["C", 0.1667, 0.3333, 0.4463], ["C", 0.3333, 0.6667, 0.4463], ["C", 0.3333, 0.1667, 0.4463], ["C", 0.5, 0.5, 0.4463], ["C", 0.6667, 0.8333, 0.4463], ["C", 0.5, 1.0, 0.4463], ["C", 0.6667, 0.3333, 0.4463], ["C", 0.8333, 0.6667, 0.4463], ["C", 0.8333, 0.1667, 0.4463], ["Si", 1.0, 0.5, 0.4023], ["Si", 0.1667, 0.8333, 0.4023], ["Si", 0.0, 0.0, 0.4023], ["Si", 0.1667, 0.3333, 0.4023], ["Si", 0.3333, 0.6667, 0.4023], ["Si", 0.3333, 0.1667, 0.4023], ["Si", 0.5, 0.5, 0.4023], ["Si", 0.6667, 0.8333, 0.4023], ["Si", 0.5, 1.0, 0.4023], ["Si", 0.6667, 0.3333, 0.4023], ["Si", 0.8333, 0.6667, 0.4023], ["Si", 0.8333, 0.1667, 0.4023], ["C", 0.1667, 0.6667, 0.3877], ["C", 0.3333, 0.0, 0.3877], ["C", 0.1667, 0.1667, 0.3877], ["C", 0.3333, 0.5, 0.3877], ["C", 0.5, 0.8333, 0.3877], ["C", 0.5, 0.3333, 0.3877], ["C", 0.6667, 0.6667, 0.3877], ["C", 0.8333, 0.0, 0.3877], ["C", 0.6667, 0.1667, 0.3877], ["C", 0.8333, 0.5, 0.3877], ["C", 0.0, 0.8333, 0.3877], ["C", 0.0, 0.3333, 0.3877], ["H", 0.1667, 0.6667, 0.3628], ["H", 0.3333, 0.0, 0.3628], ["H", 0.1667, 0.1667, 0.3628], ["H", 0.3333, 0.5, 0.3628], ["H", 0.5, 0.8333, 0.3628], ["H", 0.5, 0.3333, 0.3628], ["H", 0.6667, 0.6667, 0.3628], ["H", 0.8333, 0.0, 0.3628], ["H", 0.6667, 0.1667, 0.3628], ["H", 0.8333, 0.5, 0.3628], ["H", 0.0, 0.8333, 0.3628], ["H", 0.0, 0.3333, 0.3628], ["Si", 0.9983, 0.4994, 0.0008], ["Si", 0.1647, 0.8286, 0.9989], ["Si", 0.0033, 0.0026, 0.9982], ["Si", 0.1657, 0.3327, 0.0006], ["Si", 0.3323, 0.6655, 0.0009], ["Si", 0.3318, 0.1666, 0.9992], ["Si", 0.4971, 0.4995, 0.0008], ["Si", 0.6652, 0.8317, 0.0001], ["Si", 0.5001, 0.9961, 0.9988], ["Si", 0.6683, 0.3326, 0.0008], ["Si", 0.8297, 0.6633, 0.0006], ["Si", 0.837, 0.1701, 0.9986], ["C", 0.1656, 0.6649, 0.015], ["C", 0.3328, 0.9986, 0.0129], ["C", 0.1666, 0.1668, 0.0149], ["C", 0.3308, 0.4987, 0.0155], ["C", 0.4995, 0.8316, 0.0149], ["C", 0.4998, 0.3322, 0.014], ["C", 0.6659, 0.6664, 0.0152], ["C", 0.8342, 0.0005, 0.0129], ["C", 0.6667, 0.1641, 0.0137], ["C", 0.8334, 0.5, 0.0156], ["C", 0.9988, 0.8329, 0.0132], ["C", 0.0002, 0.3341, 0.015], ["Si", 0.1664, 0.6664, 0.0585], ["Si", 0.3333, 0.9997, 0.0576], ["Si", 0.1666, 0.1666, 0.0583], ["Si", 0.3326, 0.4997, 0.0588], ["Si", 0.4999, 0.8331, 0.0585], ["Si", 0.4997, 0.3329, 0.0581], ["Si", 0.6666, 0.6668, 0.0586], ["Si", 0.8337, 0.0003, 0.0576], ["Si", 0.6666, 0.1658, 0.0579], ["Si", 0.8335, 0.5002, 0.0589], ["Si", 0.9999, 0.8336, 0.0577], ["Si", 0.0, 0.3335, 0.0585], ["C", 0.1667, 0.5, 0.0729], ["C", 0.3333, 0.8333, 0.0729], ["C", 0.1667, 1.0, 0.0729], ["C", 0.3333, 0.3333, 0.0729], ["C", 0.5, 0.6667, 0.0729], ["C", 0.5, 0.1667, 0.0729], ["C", 0.6667, 0.5, 0.0729], ["C", 0.8333, 0.8333, 0.0729], ["C", 0.6667, 1.0, 0.0729], ["C", 0.8333, 0.3333, 0.0729], ["C", 0.0, 0.6667, 0.0729], ["C", 0.0, 0.1667, 0.0729], ["Si", 0.1667, 0.5, 0.1169], ["Si", 0.3333, 0.8333, 0.1169], ["Si", 0.1667, 1.0, 0.1169], ["Si", 0.3333, 0.3333, 0.1169], ["Si", 0.5, 0.6667, 0.1169], ["Si", 0.5, 0.1667, 0.1169], ["Si", 0.6667, 0.5, 0.1169], ["Si", 0.8333, 0.8333, 0.1169], ["Si", 0.6667, 1.0, 0.1169], ["Si", 0.8333, 0.3333, 0.1169], ["Si", 0.0, 0.6667, 0.1169], ["Si", 0.0, 0.1667, 0.1169], ["C", 0.1667, 0.6667, 0.1315], ["C", 0.3333, 0.0, 0.1315], ["C", 0.1667, 0.1667, 0.1315], ["C", 0.3333, 0.5, 0.1315], ["C", 0.5, 0.8333, 0.1315], ["C", 0.5, 0.3333, 0.1315], ["C", 0.6667, 0.6667, 0.1315], ["C", 0.8333, 0.0, 0.1315], ["C", 0.6667, 0.1667, 0.1315], ["C", 0.8333, 0.5, 0.1315], ["C", 0.0, 0.8333, 0.1315], ["C", 0.0, 0.3333, 0.1315], ["Si", 0.1667, 0.6667, 0.1753], ["Si", 0.3333, 0.0, 0.1753], ["Si", 0.1667, 0.1667, 0.1753], ["Si", 0.3333, 0.5, 0.1753], ["Si", 0.5, 0.8333, 0.1753], ["Si", 0.5, 0.3333, 0.1753], ["Si", 0.6667, 0.6667, 0.1753], ["Si", 0.8333, 0.0, 0.1753], ["Si", 0.6667, 0.1667, 0.1753], ["Si", 0.8333, 0.5, 0.1753], ["Si", 0.0, 0.8333, 0.1753], ["Si", 0.0, 0.3333, 0.1753], ["C", 1.0, 0.5, 0.1898], ["C", 0.1667, 0.8333, 0.1898], ["C", 0.0, 0.0, 0.1898], ["C", 0.1667, 0.3333, 0.1898], ["C", 0.3333, 0.6667, 0.1898], ["C", 0.3333, 0.1667, 0.1898], ["C", 0.5, 0.5, 0.1898], ["C", 0.6667, 0.8333, 0.1898], ["C", 0.5, 1.0, 0.1898], ["C", 0.6667, 0.3333, 0.1898], ["C", 0.8333, 0.6667, 0.1898], ["C", 0.8333, 0.1667, 0.1898], ["Si", 1.0, 0.5, 0.2338], ["Si", 0.1667, 0.8333, 0.2338], ["Si", 0.0, 0.0, 0.2338], ["Si", 0.1667, 0.3333, 0.2338], ["Si", 0.3333, 0.6667, 0.2338], ["Si", 0.3333, 0.1667, 0.2338], ["Si", 0.5, 0.5, 0.2338], ["Si", 0.6667, 0.8333, 0.2338], ["Si", 0.5, 1.0, 0.2338], ["Si", 0.6667, 0.3333, 0.2338], ["Si", 0.8333, 0.6667, 0.2338], ["Si", 0.8333, 0.1667, 0.2338], ["C", 0.1667, 0.6667, 0.2484], ["C", 0.3333, 0.0, 0.2484], ["C", 0.1667, 0.1667, 0.2484], ["C", 0.3333, 0.5, 0.2484], ["C", 0.5, 0.8333, 0.2484], ["C", 0.5, 0.3333, 0.2484], ["C", 0.6667, 0.6667, 0.2484], ["C", 0.8333, 0.0, 0.2484], ["C", 0.6667, 0.1667, 0.2484], ["C", 0.8333, 0.5, 0.2484], ["C", 0.0, 0.8333, 0.2484], ["C", 0.0, 0.3333, 0.2484], ["H", 0.1667, 0.6667, 0.2732], ["H", 0.3333, 0.0, 0.2732], ["H", 0.1667, 0.1667, 0.2732], ["H", 0.3333, 0.5, 0.2732], ["H", 0.5, 0.8333, 0.2732], ["H", 0.5, 0.3333, 0.2732], ["H", 0.6667, 0.6667, 0.2732], ["H", 0.8333, 0.0, 0.2732], ["H", 0.6667, 0.1667, 0.2732], ["H", 0.8333, 0.5, 0.2732], ["H", 0.0, 0.8333, 0.2732], ["H", 0.0, 0.3333, 0.2732], ["O", 0.071, 0.8704, 0.7244], ["Ti", 0.2276, 0.8395, 0.7583], ["Ti", 0.7853, 0.1984, 0.8124], ["Ti", 0.8051, 0.4846, 0.936], ["Ti", 0.2426, 0.0071, 0.7032], ["Ti", 0.808, 0.753, 0.8633], ["O", 0.0255, 0.0206, 0.9604], ["Ti", 0.0569, 0.0102, 0.757], ["O", 0.1555, 0.8034, 0.9616], ["O", 0.9338, 0.7848, 0.83], ["O", 0.6403, 0.7024, 0.7295], ["Ti", 0.5674, 0.0791, 0.753], ["O", 0.8477, 0.355, 0.9088], ["O", 0.3953, 0.0425, 0.8326], ["O", 0.0437, 0.5277, 0.851], ["O", 0.9975, 0.0252, 0.6734], ["O", 0.4722, 0.4983, 0.857], ["O", 0.1855, 0.8248, 0.8545], ["N", 0.3646, 0.9956, 0.7314], ["O", 0.165, 0.3348, 0.9619], ["Ti", 0.7293, 0.9112, 0.7544], ["O", 0.6079, 0.9485, 0.7288], ["O", 0.9415, 0.339, 0.793], ["N", 0.1663, 0.3406, 0.6789], ["O", 0.1955, 0.1463, 0.7236], ["N", 0.0042, 0.5274, 0.6776], ["O", 0.2609, 0.4324, 0.732], ["O", 0.7732, 0.7522, 0.9052], ["O", 0.1582, 0.6578, 0.791], ["O", 0.3356, 0.1764, 0.6746], ["Ti", 0.4447, 0.5734, 0.7515], ["O", 0.3777, 0.689, 0.7307], ["O", 0.9112, 0.0482, 0.7343], ["Ti", 0.4857, 0.3934, 0.8892], ["O", 0.8072, 0.6432, 0.9623], ["O", 0.8325, 0.6802, 0.6738], ["Ti", 0.0464, 0.1658, 0.8646], ["O", 0.6182, 0.012, 0.8389], ["O", 0.4983, 0.4893, 0.6748], ["N", 0.4845, 0.5122, 0.962], ["O", 0.8663, 0.8538, 0.771], ["O", 0.7368, 0.3104, 0.8428], ["O", 0.1626, 0.3299, 0.8417], ["Ti", 0.0026, 0.4997, 0.7683], ["O", 0.8808, 0.5585, 0.7794], ["Ti", 0.5295, 0.2252, 0.8276], ["Ti", 0.869, 0.4577, 0.8693], ["O", 0.1589, 0.8428, 0.6734], ["O", 0.8633, 0.1948, 0.9611], ["Ti", 0.9911, 0.1636, 0.6976], ["O", 0.8165, 0.544, 0.7206], ["O", 0.6598, 0.7861, 0.8473], ["O", 0.6596, 0.596, 0.8068], ["O", 0.5576, 0.7491, 0.7825], ["O", 0.9843, 0.3887, 0.7298], ["O", 0.3602, 0.4851, 0.7927], ["Ti", 0.5251, 0.8808, 0.8064], ["O", 0.9049, 0.9629, 0.8695], ["O", 0.6586, 0.8215, 0.9617], ["Ti", 0.1759, 0.1438, 0.9339], ["O", 0.3882, 0.714, 0.8318], ["O", 0.6367, 0.8241, 0.6732], ["Ti", 0.1918, 0.5416, 0.7062], ["O", 0.7819, 0.5614, 0.8645], ["Ti", 0.4902, 0.8485, 0.9304], ["Ti", 0.984, 0.6744, 0.7005], ["Ti", 0.6504, 0.559, 0.7081], ["Ti", 0.7266, 0.9735, 0.8667], ["Ti", 0.6545, 0.6695, 0.9376], ["O", 0.5041, 0.9768, 0.9612], ["O", 0.4881, 0.6615, 0.9155], ["Ti", 0.3391, 0.5052, 0.9372], ["O", 0.9888, 0.4987, 0.9622], ["N", 0.3202, 0.6633, 0.6749], ["Ti", 0.8235, 0.3398, 0.7015], ["O", 0.6369, 0.9609, 0.9025], ["O", 0.6434, 0.476, 0.9168], ["O", 0.1387, 0.9159, 0.7801], ["O", 0.1911, 0.0435, 0.9022], ["O", 0.9789, 0.625, 0.9112], ["N", 0.4934, 0.4308, 0.7324], ["N", 0.7089, 0.0301, 0.7829], ["Ti", 0.1963, 0.6842, 0.834], ["O", 0.0364, 0.2051, 0.9073], ["O", 0.483, 0.9738, 0.6735], ["Ti", 0.248, 0.2843, 0.8104], ["Ti", 0.2593, 0.0212, 0.8623], ["O", 0.1535, 0.4984, 0.919], ["Ti", 0.504, 0.6061, 0.8228], ["Ti", 0.8467, 0.6993, 0.7953], ["O", 0.4233, 0.2916, 0.81], ["Ti", 0.9886, 0.3229, 0.9313], ["O", 0.118, 0.6596, 0.7323], ["O", 0.6851, 0.3482, 0.6741], ["O", 0.6896, 0.3441, 0.9634], ["O", 0.1707, 0.1054, 0.842], ["O", 0.3186, 0.1674, 0.9614], ["O", 0.6815, 0.2334, 0.7306], ["Ti", 0.1466, 0.6731, 0.9315], ["O", 0.4587, 0.2304, 0.8721], ["O", 0.3225, 0.8033, 0.9118], ["N", 0.8486, 0.1926, 0.6781], ["O", 0.1164, 0.165, 0.7823], ["Ti", 0.3297, 0.3337, 0.7057], ["O", 0.4071, 0.9074, 0.7816], ["O", 0.3233, 0.3431, 0.912], ["Ti", 0.489, 0.8244, 0.6952], ["O", 0.8792, 0.1625, 0.8492], ["O", 0.6189, 0.201, 0.7917], ["O", 0.3284, 0.6658, 0.9624]]}, "structure_after_r2scan": {"lattice_angstrom": [[9.228, 5.328, 0.0], [-9.228, 5.328, 0.0], [0.0, 0.0, 43.082]], "sites_fractional": [["Si", 0.0014, 0.5041, 0.6369], ["Si", 0.1656, 0.8347, 0.6343], ["Si", 0.9982, 0.0051, 0.6361], ["Si", 0.1668, 0.3349, 0.6382], ["Si", 0.3299, 0.666, 0.6355], ["Si", 0.3342, 0.1678, 0.6353], ["Si", 0.4995, 0.4985, 0.6367], ["Si", 0.6596, 0.8334, 0.6362], ["Si", 0.4946, 0.9966, 0.6356], ["Si", 0.6686, 0.3359, 0.6367], ["Si", 0.8339, 0.6698, 0.6361], ["Si", 0.8328, 0.1699, 0.6373], ["C", 0.1654, 0.668, 0.6208], ["C", 0.3319, 0.0013, 0.6209], ["C", 0.1674, 0.1693, 0.6219], ["C", 0.3333, 0.4995, 0.6223], ["C", 0.4961, 0.8326, 0.6204], ["C", 0.5012, 0.3341, 0.6217], ["C", 0.6654, 0.6676, 0.6228], ["C", 0.8294, 0.0007, 0.6223], ["C", 0.6644, 0.1663, 0.6227], ["C", 0.834, 0.5027, 0.6217], ["C", 0.9988, 0.8372, 0.6218], ["C", 0.0007, 0.3358, 0.6224], ["Si", 0.1663, 0.6665, 0.5774], ["Si", 0.3331, 0.0002, 0.5773], ["Si", 0.1668, 0.1675, 0.578], ["Si", 0.3331, 0.4994, 0.5781], ["Si", 0.4992, 0.8331, 0.5773], ["Si", 0.5004, 0.3335, 0.5778], ["Si", 0.6662, 0.6666, 0.5781], ["Si", 0.8323, 0.0002, 0.5781], ["Si", 0.6664, 0.1664, 0.5782], ["Si", 0.8336, 0.5003, 0.5779], ["Si", 0.9995, 0.8341, 0.5777], ["Si", 0.0004, 0.3339, 0.5783], ["C", 0.1667, 0.5, 0.5632], ["C", 0.3333, 0.8333, 0.5632], ["C", 0.1667, 1.0, 0.5632], ["C", 0.3333, 0.3333, 0.5632], ["C", 0.5, 0.6667, 0.5632], ["C", 0.5, 0.1667, 0.5632], ["C", 0.6667, 0.5, 0.5632], ["C", 0.8333, 0.8333, 0.5632], ["C", 0.6667, 1.0, 0.5632], ["C", 0.8333, 0.3333, 0.5632], ["C", 0.0, 0.6667, 0.5632], ["C", 0.0, 0.1667, 0.5632], ["Si", 0.1667, 0.5, 0.5192], ["Si", 0.3333, 0.8333, 0.5192], ["Si", 0.1667, 1.0, 0.5192], ["Si", 0.3333, 0.3333, 0.5192], ["Si", 0.5, 0.6667, 0.5192], ["Si", 0.5, 0.1667, 0.5192], ["Si", 0.6667, 0.5, 0.5192], ["Si", 0.8333, 0.8333, 0.5192], ["Si", 0.6667, 1.0, 0.5192], ["Si", 0.8333, 0.3333, 0.5192], ["Si", 0.0, 0.6667, 0.5192], ["Si", 0.0, 0.1667, 0.5192], ["C", 0.1667, 0.6667, 0.5046], ["C", 0.3333, 0.0, 0.5046], ["C", 0.1667, 0.1667, 0.5046], ["C", 0.3333, 0.5, 0.5046], ["C", 0.5, 0.8333, 0.5046], ["C", 0.5, 0.3333, 0.5046], ["C", 0.6667, 0.6667, 0.5046], ["C", 0.8333, 0.0, 0.5046], ["C", 0.6667, 0.1667, 0.5046], ["C", 0.8333, 0.5, 0.5046], ["C", 0.0, 0.8333, 0.5046], ["C", 0.0, 0.3333, 0.5046], ["Si", 0.1667, 0.6667, 0.4608], ["Si", 0.3333, 0.0, 0.4608], ["Si", 0.1667, 0.1667, 0.4608], ["Si", 0.3333, 0.5, 0.4608], ["Si", 0.5, 0.8333, 0.4608], ["Si", 0.5, 0.3333, 0.4608], ["Si", 0.6667, 0.6667, 0.4608], ["Si", 0.8333, 0.0, 0.4608], ["Si", 0.6667, 0.1667, 0.4608], ["Si", 0.8333, 0.5, 0.4608], ["Si", 0.0, 0.8333, 0.4608], ["Si", 0.0, 0.3333, 0.4608], ["C", 1.0, 0.5, 0.4463], ["C", 0.1667, 0.8333, 0.4463], ["C", 0.0, 0.0, 0.4463], ["C", 0.1667, 0.3333, 0.4463], ["C", 0.3333, 0.6667, 0.4463], ["C", 0.3333, 0.1667, 0.4463], ["C", 0.5, 0.5, 0.4463], ["C", 0.6667, 0.8333, 0.4463], ["C", 0.5, 1.0, 0.4463], ["C", 0.6667, 0.3333, 0.4463], ["C", 0.8333, 0.6667, 0.4463], ["C", 0.8333, 0.1667, 0.4463], ["Si", 1.0, 0.5, 0.4023], ["Si", 0.1667, 0.8333, 0.4023], ["Si", 0.0, 0.0, 0.4023], ["Si", 0.1667, 0.3333, 0.4023], ["Si", 0.3333, 0.6667, 0.4023], ["Si", 0.3333, 0.1667, 0.4023], ["Si", 0.5, 0.5, 0.4023], ["Si", 0.6667, 0.8333, 0.4023], ["Si", 0.5, 1.0, 0.4023], ["Si", 0.6667, 0.3333, 0.4023], ["Si", 0.8333, 0.6667, 0.4023], ["Si", 0.8333, 0.1667, 0.4023], ["C", 0.1667, 0.6667, 0.3877], ["C", 0.3333, 0.0, 0.3877], ["C", 0.1667, 0.1667, 0.3877], ["C", 0.3333, 0.5, 0.3877], ["C", 0.5, 0.8333, 0.3877], ["C", 0.5, 0.3333, 0.3877], ["C", 0.6667, 0.6667, 0.3877], ["C", 0.8333, 0.0, 0.3877], ["C", 0.6667, 0.1667, 0.3877], ["C", 0.8333, 0.5, 0.3877], ["C", 0.0, 0.8333, 0.3877], ["C", 0.0, 0.3333, 0.3877], ["H", 0.1667, 0.6667, 0.3628], ["H", 0.3333, 0.0, 0.3628], ["H", 0.1667, 0.1667, 0.3628], ["H", 0.3333, 0.5, 0.3628], ["H", 0.5, 0.8333, 0.3628], ["H", 0.5, 0.3333, 0.3628], ["H", 0.6667, 0.6667, 0.3628], ["H", 0.8333, 0.0, 0.3628], ["H", 0.6667, 0.1667, 0.3628], ["H", 0.8333, 0.5, 0.3628], ["H", 0.0, 0.8333, 0.3628], ["H", 0.0, 0.3333, 0.3628], ["Si", 0.9998, 0.4986, 0.001], ["Si", 0.1662, 0.8282, 0.9991], ["Si", 0.0036, 0.0008, 0.9985], ["Si", 0.1665, 0.3308, 0.0008], ["Si", 0.3332, 0.665, 0.0009], ["Si", 0.3327, 0.165, 0.999], ["Si", 0.4984, 0.4987, 0.0004], ["Si", 0.6663, 0.8308, 1.0], ["Si", 0.5021, 0.9957, 0.9987], ["Si", 0.6704, 0.3322, 0.0005], ["Si", 0.8306, 0.6622, 0.0004], ["Si", 0.8377, 0.1689, 0.9989], ["C", 0.1668, 0.6644, 0.0151], ["C", 0.3344, 0.998, 0.0128], ["C", 0.1675, 0.1654, 0.0148], ["C", 0.3316, 0.4978, 0.0151], ["C", 0.5007, 0.8309, 0.0148], ["C", 0.501, 0.3311, 0.0136], ["C", 0.667, 0.6657, 0.015], ["C", 0.8348, 0.9994, 0.0129], ["C", 0.6678, 0.1637, 0.0136], ["C", 0.8346, 0.4996, 0.0155], ["C", 0.9996, 0.8316, 0.013], ["C", 0.0015, 0.3331, 0.0149], ["Si", 0.1666, 0.6661, 0.0586], ["Si", 0.3336, 0.9997, 0.0576], ["Si", 0.1667, 0.1663, 0.0584], ["Si", 0.3327, 0.4995, 0.0587], ["Si", 0.5001, 0.8329, 0.0584], ["Si", 0.4999, 0.3327, 0.058], ["Si", 0.6667, 0.6665, 0.0585], ["Si", 0.8337, 1.0, 0.0577], ["Si", 0.6667, 0.1658, 0.0579], ["Si", 0.8336, 0.5002, 0.0588], ["Si", 0.9998, 0.8331, 0.0578], ["Si", 0.0003, 0.3333, 0.0586], ["C", 0.1667, 0.5, 0.0729], ["C", 0.3333, 0.8333, 0.0729], ["C", 0.1667, 1.0, 0.0729], ["C", 0.3333, 0.3333, 0.0729], ["C", 0.5, 0.6667, 0.0729], ["C", 0.5, 0.1667, 0.0729], ["C", 0.6667, 0.5, 0.0729], ["C", 0.8333, 0.8333, 0.0729], ["C", 0.6667, 1.0, 0.0729], ["C", 0.8333, 0.3333, 0.0729], ["C", 0.0, 0.6667, 0.0729], ["C", 0.0, 0.1667, 0.0729], ["Si", 0.1667, 0.5, 0.1169], ["Si", 0.3333, 0.8333, 0.1169], ["Si", 0.1667, 1.0, 0.1169], ["Si", 0.3333, 0.3333, 0.1169], ["Si", 0.5, 0.6667, 0.1169], ["Si", 0.5, 0.1667, 0.1169], ["Si", 0.6667, 0.5, 0.1169], ["Si", 0.8333, 0.8333, 0.1169], ["Si", 0.6667, 1.0, 0.1169], ["Si", 0.8333, 0.3333, 0.1169], ["Si", 0.0, 0.6667, 0.1169], ["Si", 0.0, 0.1667, 0.1169], ["C", 0.1667, 0.6667, 0.1315], ["C", 0.3333, 0.0, 0.1315], ["C", 0.1667, 0.1667, 0.1315], ["C", 0.3333, 0.5, 0.1315], ["C", 0.5, 0.8333, 0.1315], ["C", 0.5, 0.3333, 0.1315], ["C", 0.6667, 0.6667, 0.1315], ["C", 0.8333, 0.0, 0.1315], ["C", 0.6667, 0.1667, 0.1315], ["C", 0.8333, 0.5, 0.1315], ["C", 0.0, 0.8333, 0.1315], ["C", 0.0, 0.3333, 0.1315], ["Si", 0.1667, 0.6667, 0.1753], ["Si", 0.3333, 0.0, 0.1753], ["Si", 0.1667, 0.1667, 0.1753], ["Si", 0.3333, 0.5, 0.1753], ["Si", 0.5, 0.8333, 0.1753], ["Si", 0.5, 0.3333, 0.1753], ["Si", 0.6667, 0.6667, 0.1753], ["Si", 0.8333, 0.0, 0.1753], ["Si", 0.6667, 0.1667, 0.1753], ["Si", 0.8333, 0.5, 0.1753], ["Si", 0.0, 0.8333, 0.1753], ["Si", 0.0, 0.3333, 0.1753], ["C", 1.0, 0.5, 0.1898], ["C", 0.1667, 0.8333, 0.1898], ["C", 0.0, 0.0, 0.1898], ["C", 0.1667, 0.3333, 0.1898], ["C", 0.3333, 0.6667, 0.1898], ["C", 0.3333, 0.1667, 0.1898], ["C", 0.5, 0.5, 0.1898], ["C", 0.6667, 0.8333, 0.1898], ["C", 0.5, 1.0, 0.1898], ["C", 0.6667, 0.3333, 0.1898], ["C", 0.8333, 0.6667, 0.1898], ["C", 0.8333, 0.1667, 0.1898], ["Si", 1.0, 0.5, 0.2338], ["Si", 0.1667, 0.8333, 0.2338], ["Si", 0.0, 0.0, 0.2338], ["Si", 0.1667, 0.3333, 0.2338], ["Si", 0.3333, 0.6667, 0.2338], ["Si", 0.3333, 0.1667, 0.2338], ["Si", 0.5, 0.5, 0.2338], ["Si", 0.6667, 0.8333, 0.2338], ["Si", 0.5, 1.0, 0.2338], ["Si", 0.6667, 0.3333, 0.2338], ["Si", 0.8333, 0.6667, 0.2338], ["Si", 0.8333, 0.1667, 0.2338], ["C", 0.1667, 0.6667, 0.2484], ["C", 0.3333, 0.0, 0.2484], ["C", 0.1667, 0.1667, 0.2484], ["C", 0.3333, 0.5, 0.2484], ["C", 0.5, 0.8333, 0.2484], ["C", 0.5, 0.3333, 0.2484], ["C", 0.6667, 0.6667, 0.2484], ["C", 0.8333, 0.0, 0.2484], ["C", 0.6667, 0.1667, 0.2484], ["C", 0.8333, 0.5, 0.2484], ["C", 0.0, 0.8333, 0.2484], ["C", 0.0, 0.3333, 0.2484], ["H", 0.1667, 0.6667, 0.2732], ["H", 0.3333, 0.0, 0.2732], ["H", 0.1667, 0.1667, 0.2732], ["H", 0.3333, 0.5, 0.2732], ["H", 0.5, 0.8333, 0.2732], ["H", 0.5, 0.3333, 0.2732], ["H", 0.6667, 0.6667, 0.2732], ["H", 0.8333, 0.0, 0.2732], ["H", 0.6667, 0.1667, 0.2732], ["H", 0.8333, 0.5, 0.2732], ["H", 0.0, 0.8333, 0.2732], ["H", 0.0, 0.3333, 0.2732], ["O", 0.1007, 0.8591, 0.7245], ["Ti", 0.2422, 0.8159, 0.7587], ["Ti", 0.8039, 0.1754, 0.8135], ["Ti", 0.8127, 0.4836, 0.9354], ["Ti", 0.2737, 0.9931, 0.7021], ["Ti", 0.8132, 0.7322, 0.8618], ["O", 0.024, 0.0172, 0.9605], ["Ti", 0.0791, 0.995, 0.7555], ["O", 0.1601, 0.8048, 0.9617], ["O", 0.9444, 0.7628, 0.8287], ["O", 0.6529, 0.6864, 0.7293], ["Ti", 0.5837, 0.0575, 0.7539], ["O", 0.8561, 0.3509, 0.9089], ["O", 0.4064, 0.0227, 0.8329], ["O", 0.0624, 0.5111, 0.8509], ["O", 0.9966, 0.0299, 0.6739], ["O", 0.4907, 0.4845, 0.8576], ["O", 0.1968, 0.8071, 0.8555], ["N", 0.3878, 0.961, 0.7303], ["O", 0.166, 0.3283, 0.9617], ["Ti", 0.7511, 0.8945, 0.7537], ["O", 0.6295, 0.935, 0.729], ["O", 0.9581, 0.3193, 0.7932], ["N", 0.1687, 0.3337, 0.6793], ["O", 0.2305, 0.1292, 0.7251], ["N", 0.0091, 0.519, 0.6775], ["O", 0.2707, 0.4178, 0.7318], ["O", 0.7634, 0.7334, 0.9027], ["O", 0.1704, 0.6392, 0.7908], ["O", 0.3397, 0.1661, 0.6739], ["Ti", 0.4565, 0.5596, 0.7511], ["O", 0.3881, 0.6756, 0.7311], ["O", 0.9319, 0.0364, 0.7345], ["Ti", 0.487, 0.372, 0.8902], ["O", 0.8084, 0.6418, 0.9618], ["O", 0.8411, 0.6729, 0.6746], ["Ti", 0.0699, 0.1355, 0.8672], ["O", 0.633, 0.9971, 0.8392], ["O", 0.5003, 0.4824, 0.6752], ["N", 0.4875, 0.5113, 0.9613], ["O", 0.8865, 0.8331, 0.7691], ["O", 0.7537, 0.291, 0.8432], ["O", 0.1826, 0.301, 0.8439], ["Ti", 0.0142, 0.4775, 0.7682], ["O", 0.8907, 0.5316, 0.78], ["Ti", 0.5455, 0.204, 0.8283], ["Ti", 0.8831, 0.4398, 0.8687], ["O", 0.161, 0.8336, 0.6725], ["O", 0.8648, 0.1913, 0.9613], ["Ti", 0.9894, 0.167, 0.6986], ["O", 0.8263, 0.53, 0.721], ["O", 0.671, 0.7738, 0.8453], ["O", 0.6743, 0.578, 0.8081], ["O", 0.5727, 0.7282, 0.7823], ["O", 0.9884, 0.3634, 0.7281], ["O", 0.3745, 0.4645, 0.7926], ["Ti", 0.5457, 0.8626, 0.8068], ["O", 0.9165, 0.9385, 0.8689], ["O", 0.6599, 0.8191, 0.9613], ["Ti", 0.1719, 0.1443, 0.9347], ["O", 0.3994, 0.6935, 0.8313], ["O", 0.6304, 0.8286, 0.6738], ["Ti", 0.2002, 0.5263, 0.7057], ["O", 0.799, 0.545, 0.8651], ["Ti", 0.4995, 0.8499, 0.9308], ["Ti", 0.9945, 0.664, 0.7001], ["Ti", 0.6595, 0.5428, 0.7076], ["Ti", 0.7407, 0.9582, 0.8673], ["Ti", 0.6548, 0.664, 0.9377], ["O", 0.5106, 0.978, 0.9611], ["O", 0.4896, 0.6601, 0.9153], ["Ti", 0.3414, 0.5048, 0.9359], ["O", 0.9943, 0.4972, 0.9623], ["N", 0.3233, 0.66, 0.6755], ["Ti", 0.8221, 0.3326, 0.702], ["O", 0.6487, 0.9535, 0.9026], ["O", 0.644, 0.4652, 0.9164], ["O", 0.1634, 0.9028, 0.7797], ["O", 0.1807, 0.0589, 0.898], ["O", 0.9884, 0.6266, 0.9127], ["N", 0.5021, 0.4139, 0.7317], ["N", 0.7297, 0.009, 0.7837], ["Ti", 0.2106, 0.6693, 0.834], ["O", 0.0366, 0.1969, 0.908], ["O", 0.4686, 0.9724, 0.6734], ["Ti", 0.2636, 0.2622, 0.8106], ["Ti", 0.2727, 0.0047, 0.8624], ["O", 0.1595, 0.4956, 0.9193], ["Ti", 0.5146, 0.5866, 0.8227], ["Ti", 0.8575, 0.6771, 0.7944], ["O", 0.4404, 0.2722, 0.8107], ["Ti", 0.9933, 0.3164, 0.9321], ["O", 0.1242, 0.6361, 0.7327], ["O", 0.6849, 0.3454, 0.6747], ["O", 0.697, 0.3447, 0.9631], ["O", 0.1811, 0.0734, 0.8392], ["O", 0.3172, 0.1645, 0.9609], ["O", 0.688, 0.2175, 0.7315], ["Ti", 0.1558, 0.6741, 0.9326], ["O", 0.4638, 0.2079, 0.873], ["O", 0.3305, 0.8058, 0.9124], ["N", 0.8471, 0.1893, 0.6778], ["O", 0.136, 0.1476, 0.7817], ["Ti", 0.3378, 0.318, 0.7055], ["O", 0.4255, 0.8879, 0.7823], ["O", 0.3281, 0.3424, 0.912], ["Ti", 0.4829, 0.8254, 0.6971], ["O", 0.8972, 0.139, 0.8492], ["O", 0.6345, 0.1773, 0.7929], ["O", 0.3301, 0.6646, 0.9623]]}, "definitions": "The barrier for holes is the channel's valence edge less the insulator's, and that for electrons is the insulator's conduction edge less the channel's. By our own rule, the glass's valence edge passes over one filled level for every 20 anions, which in oxides usually puts it 0.2 to 0.7 eV under the highest, and with nitrogen can put it further. Its conduction edge passes over up to as many empty levels that are spread over fewer than ten atoms.", "run_times": ["r²SCAN and HSE06 on the channel's crystal (8 atoms): 8 s on 16 vCPUs (Intel Xeon).", "melt, quench and vibrations of the glass with PET-MAD, 6 runs (105 atoms): 2,280 to 2,873 s each on 4 vCPUs (AMD EPYC).", "r²SCAN relaxation of the glass in the DFT code, 6 runs (105 atoms): 161 to 489 s each on 16 vCPUs (AMD EPYC).", "levels of the glass in the DFT code, once with HSE06 and twice with dielectric-dependent PBE0, 6 runs (105 atoms): 326 to 529 s each on 16 vCPUs (AMD EPYC, Intel Xeon).", "melt and quench of the insulator on the channel with PET-MAD, 10 runs (278 atoms): 992 to 1,793 s each on 16 vCPUs (AMD EPYC, Intel Xeon).", "r²SCAN relaxation of the stack in the DFT code, 10 runs (374 atoms): 241 to 903 s each on 16 vCPUs (AMD EPYC, Intel Xeon)."]}